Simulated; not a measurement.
{"formula": "Na2PbPuSe4", "space_group": "P2/m", "property": "relaxed structure and formation energy", "method": {"name": "r²SCAN+rVV10", "program": "dft", "known_error": "On compounds of Pa to Cm in our tests, with or without rVV10, it missed over 50 measured formation enthalpies by 0.07 to 0.08 eV per atom and 147 volumes by 2.2% on average."}, "notes": ["A learned potential took the relaxation's first steps, and DFT finished it. No distortion of lower symmetry was looked for, except any that an order of spins or orbitals brings, so the crystal may be unstable against one.", "The values with spin–orbit coupling rest on a further run, with no atom moved and the spins started along c. All the others leave it out. With Pa to Cm we haven't tested the coupling's effect on the formation energy against measurement, and it can differ much between functionals and between programs.", "The hull is built from a list of measured and predicted phases of these elements, in the same method. Most of those were relaxed by a learned potential and then loosely by DFT, which in a few left the potential's cell as it was.", "In our tests the cohesive energies of Th to Cm missed by up to 1 eV per atom.", "Without spin–orbit coupling, which lowers free atoms of Tl, Pb, Bi and Po, the cohesive energy is too high.", "The density takes Pu's mass number as 244.", "A label such as Na1 counts that element's sites, in the structure's order.", "The formation energy is relative to bcc Na, fcc Pb, distorted δ-Pu (not its usual form, antiferromagnetic in r²SCAN+rVV10, unlike the real metal) and trigonal Se.", "Our list of phases has no other structure of this formula, so none was compared.", "A partly filled 5f shell has several states in r²SCAN, and a calculation can end in one that is up to 0.1 eV per atom above the lowest, with another gap and another ranking of the magnetic orders.", "The moments on plutonium are the spins alone, without the orbital moment, which opposes the spin and is usually as large or larger. The real moments on plutonium, and their order, may be quite different, or they may vanish. With five 5f electrons plutonium's real moment is about 1 μB at most, and with six it is zero, so a larger spin here doesn't mean a larger real moment.", "Plutonium has no stable isotope, so this crystal is radioactive.", "r²SCAN+rVV10 can choose the wrong magnetic order, or give one to a crystal that really has none."], "structure": {"cell": {"a": 7.208, "b": 4.233, "c": 7.402, "beta": 109.41}, "sites": [["Na", "1a", 0, 0, 0], ["Na", "1f", 0, 0.5, 0.5], ["Pb", "1e", 0.5, 0.5, 0], ["Pu", "1g", 0.5, 0, 0.5], ["Se", "2m", 0.2613, 0, 0.7309], ["Se", "2n", 0.2664, 0.5, 0.2709]], "relaxed_in": "r²SCAN+rVV10", "before_relaxation": {"source": "a calculated one from the Alexandria database", "space_group": "P2/m", "cell": {"a": 7.342, "b": 4.258, "c": 7.47, "beta": 109.43}, "sites": [["Na", "1a", 0, 0, 0], ["Na", "1f", 0, 0.5, 0.5], ["Pb", "1e", 0.5, 0.5, 0], ["Pu", "1g", 0.5, 0, 0.5], ["Se", "2m", 0.2642, 0, 0.7301], ["Se", "2n", 0.2707, 0.5, 0.2728]]}}, "values": {"formation_energy_eV_per_atom": -1.306, "energy_above_hull_meV_per_atom": 14, "cohesive_energy_eV_per_atom": 3.79, "band_gap_eV": 0.35, "gap_is_direct": false, "least_direct_gap_eV": 0.41, "density_g_per_cm3": 6.34, "volume_Å3_per_atom": 26.63, "magnetic_order": "antiferromagnetic", "kind_of_order_is_decided_in_this_method": true, "net_moment_μB_per_formula_unit": 0.0, "formation_energy_with_spin_orbit_eV_per_atom": -1.284, "band_gap_with_spin_orbit_eV": 0.32, "dimensions_of_bonding": 3, "is_polar": false, "nearest_neighbours_Å": {"Pu–Se": 2.8, "Na–Se": 2.95, "Pb–Se": 3.02}, "neighbours": {"Na1": "6 Se (4 at 3.10 and 2 at 3.16 Å) [NaSe₆ octahedron, angles 86 to 94°]", "Na2": "6 Se (2 at 2.95 and 4 at 2.97 Å) [NaSe₆ octahedron, angles 85 to 95°]", "Pb": "6 Se at 3.02 Å [PbSe₆ octahedron, angles 83 to 97°]", "Pu": "6 Se (2 at 2.80 and 4 at 2.88 Å) [PuSe₆ octahedron, angles 85 to 95°]", "Se1": "1 Pu at 2.80 Å, 3 Na (2 at 2.97 and 1 at 3.16 Å) and 2 Pb at 3.02 Å", "Se2": "2 Pu at 2.88 Å, 3 Na (1 at 2.95 and 2 at 3.10 Å) and 1 Pb at 3.02 Å"}, "lowest_mixture_of_other_formulas": [{"formula": "Na2PuSe3", "space_group": "C2/m", "share_of_atoms": 0.75, "formation_energy_eV_per_atom": -1.537, "structure_is_from": "Alexandria"}, {"formula": "PbSe", "space_group": "Fm-3m", "share_of_atoms": 0.25, "formation_energy_eV_per_atom": -0.669, "structure_is_from": "the Materials Project"}], "energy_above_that_mixture_meV_per_atom": 14}, "notes_on_the_results": {"notes": ["Through its 6 Se, Na1 shares edges with 6 Na, 4 Pb and 2 Pu, and corners with 6 Pu. Through its 6 Se, Na2 shares edges with 6 Na, 2 Pb and 4 Pu, and corners with 6 Pb. Through its 6 Se, Pb shares edges with 6 Na, 2 Pb and 4 Pu, and corners with 6 Na. Through its 6 Se, Pu shares edges with 6 Na, 4 Pb and 2 Pu, and corners with 6 Na.", "Its gap is called direct or indirect in the zone of the magnetic cell, which is twice as large as the crystal's primitive cell and folds its bands. r²SCAN puts the filled 5f levels of plutonium too high and the empty ones too low, so the real gap may be much wider than r²SCAN's.", "Spin–orbit coupling changes the gap by at most a third, and on average narrows the direct gaps by under a third of the least one, so the bands are taken not to be inverted by it."]}, "run_times": {"relaxation_and_ground_state": ["The learned potential PET-OMat, first guess at the structure, which DFT may not use (8 atoms): 8 s on 4 vCPUs (Intel Xeon).", "r²SCAN+rVV10 single point, 8 runs (8 atoms, spin-polarised): from 43 s (72 k-points, light settings) to 77 s (60 k-points, light settings) on 4 vCPUs (Intel Xeon), summing to 8.0 min.", "r²SCAN+rVV10 single point, 11 runs (spin-polarised): from 23 s (16 atoms, 36 k-points, light settings) to 2.2 min (16 atoms, 105 k-points) on 16 vCPUs, summing to 9.4 min.", "r²SCAN+rVV10 relaxation (8 atoms, 100 k-points, spin-polarised, 6 steps): 2.7 min on 16 vCPUs (Intel Xeon).", "r²SCAN+rVV10 single point with band energies, 4 runs (16 atoms, spin-polarised): from 62 s (30 k-points, bands at 14 k-points) to 5.3 min (105 k-points, bands at 15 k-points) on 16 vCPUs (Intel Xeon), summing to 15 min.", "r²SCAN+rVV10+SOC single point with band energies, 2 runs (16 atoms, 30 k-points): 8.1 min (bands at 14 k-points) and 14 min (with a search for the band edges over many further k-points) on 16 vCPUs.", "Together these used 14 vCPU-hours."]}}